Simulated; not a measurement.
{"material": "amorphous SiO₂/largely crystalline HfO₂ with an oxide layer of Nd, at 3.6×10¹⁴ cations/cm²", "family": "thinner and thicker dipole layers between amorphous silica and largely crystalline hafnia", "design": {"dopant": "Nd", "codopant": null, "share": 50, "cations": 4}, "added_cations_1e14_per_cm2": {"Nd": 3.63}, "method": "Learned potentials made this structure. NEP89 quenched the two films, and PET-MAD relaxed them, and then, with every mass set to 25 u, melted the middle of the stack at 5000 K, held it at 3200 K for 4.5 ps, cooled it to 1400 K in 9 ps and then to 100 K, and relaxed it. r²SCAN in our DFT code at 500 eV (PAW, Γ point, dipole correction) then relaxed it for up to 12 steps, towards 0.12 eV/Å. Atoms tagged 0 stayed where the potentials put them, and those tagged 2 moved as one body. The undoped stacks' and crystalline oxides' values were calculated beforehand in our DFT code, with the same PAW files. A threshold shift is the vacuum step of a blank, which is the same stack with a layer of HfO₂, less this stack's. The learned potential is poor for open 4f shells, so it melted La in place of Nd, and only the DFT relaxation tells the two apart. There Nd is trivalent, with its 4f electrons held in the core, so their levels are left out of the gap. The blank's layer has as many cations as this one. What HSE06 adds to the blank is taken from a blank with eight. No cell was tested for whether bonds still join the silica to the hafnia.", "check_against_measurements": "At this dose the method failed its check. With La, Al and Y, mean shifts from the blank were 0.165 V off, where predicting no shift gives 0.166, though the three came out in the measured order. From the stack with no layer, which wasn't the check's zero, they were 0.05 V off. The measured values were interpolated or scaled from other doses, and the other elements and quantities are unchecked at this one. No measured shift was compared for Nd.", "limits": "There is no silicon channel, gate metal or fixed charge, and the layer was put at the interface by hand. The potentials have no explicit long-range electrostatics. PET-MAD's energies favour large dipoles more than r²SCAN's do, so it probably exaggerates differences between layers. The slab's free faces can set its gap. The melt's height is fixed by an assumed volume for each oxide, which the added thickness mostly repeats.", "note": "This is one small glass. Its step scatters from glass to glass by 0.6 to 1.2 V, depending on the layer, so only the mean of many is a prediction. A state's shares are as our DFT code divides it among the atoms, and another division would give other shares.", "caution": "Some of these results are doubtful; see the notes after them.", "zero_of_the_shifts": "The blank only adds HfO₂ to HfO₂, which should shift nothing, yet its vacuum step lies 0.21 ± 0.05 V from that of the stack with no layer, for an unknown cause. So the zero of these shifts is unsure by about that much, and those from the blank were mostly more negative than the measured ones.", "threshold_shift_of_all_cells_V": {"mean": -0.3, "standard_error": 0.073, "cells": 127, "mean_from_the_stack_with_no_layer": -0.086}, "r2SCAN": {"vacuum_step_hafnia_less_silica_eV": -1.324, "slab_gap_eV": 4.06, "highest_filled_state_shares": {"O": 0.95, "Si": 0.0, "Hf": 0.02, "Nd": 0.02}, "lowest_empty_state_shares": {"O": 0.4, "Si": 0.0, "Hf": 0.6, "Nd": 0.0}, "threshold_shift_V": 0.338, "largest_force_left_eV_per_angstrom": 0.217, "dopants": {"Nd": {"effective_coordination_number": 5.42, "oxygen_bond_angstrom": 2.388, "share_of_its_oxygens_on_Si": 0.5, "share_of_its_oxygens_on_Hf": 0.69}}, "Si_O_Si_bridges": 43, "oxygens_on_one_Si": 10, "O_O_bonds": 0}, "structure_from_the_learned_potentials": {"cell_angstrom": [10.5, 10.5, 28.0], "elements": "O O Si O O O O O O Si Si O Si Si Si O O O Si O O O Si O O O Si Si O O Si O O O Si O Si O O Si O O O O O Si O Si O Si Si O O Si Si Si O O O O O Si O O O O Si Si O O O O Hf Hf O Hf O O Hf O Hf O O Hf Hf O Hf O Hf O O O O O O Hf O O O O O Hf O Hf O O Hf Hf O O Hf O O O O O O O O O Hf O O O O Hf O O Hf Hf Hf O O Hf O Hf Hf O O O O O Hf O O Nd Nd O Nd O O Nd O O", "tags": "1000010001111101010001000001111010010001110111011001110010010001001010101112121211112221212222111111221111212121222121221211221211112222222211221111111111", "positions_angstrom": [[5.415, 4.201, 10.201], [2.27, 1.735, 8.389], [4.449, 5.534, 6.191], [8.019, 7.15, 5.199], [8.524, 3.012, 6.423], [10.264, 5.281, 10.443], [5.318, 6.712, 5.451], [0.569, 9.319, 8.639], [6.514, 10.289, 7.689], [2.952, 0.794, 9.559], [2.845, 6.699, 12.121], [5.678, 8.566, 9.607], [2.087, 9.311, 15.454], [0.342, 8.067, 13.594], [6.81, 8.898, 8.507], [2.94, 0.191, 15.306], [5.598, 1.404, 5.826], [8.32, 9.054, 9.134], [6.651, 0.181, 6.091], [6.735, 7.722, 7.397], [9.37, 0.597, 7.842], [3.151, 8.053, 15.28], [8.494, 4.187, 7.536], [1.124, 5.967, 8.314], [9.398, 8.479, 6.89], [2.342, 7.92, 7.168], [1.857, 1.486, 6.801], [9.484, 3.855, 10.202], [5.774, 9.78, 11.869], [3.289, 5.359, 13.061], [6.479, 3.603, 11.303], [7.057, 4.287, 8.236], [1.868, 1.155, 10.736], [2.818, 5.676, 6.097], [5.484, 4.293, 8.581], [2.015, 3.061, 12.514], [4.62, 2.615, 6.324], [8.17, 0.663, 5.654], [8.886, 5.684, 7.12], [5.506, 8.289, 11.202], [1.656, 7.411, 12.894], [1.833, 3.818, 9.985], [1.88, 10.378, 6.569], [4.052, 7.747, 11.799], [8.005, 3.971, 10.816], [1.283, 5.354, 9.81], [4.791, 5.529, 7.787], [2.382, 4.061, 13.733], [6.534, 7.197, 11.682], [1.972, 9.331, 7.803], [1.638, 6.504, 6.848], [6.313, 4.165, 12.797], [9.673, 8.351, 12.562], [1.403, 2.665, 11.081], [9.27, 1.555, 6.519], [6.573, 7.714, 5.777], [2.296, 6.253, 10.664], [0.367, 1.914, 6.242], [4.869, 4.063, 5.592], [6.461, 1.955, 11.42], [4.868, 2.918, 7.925], [9.285, 6.987, 6.237], [3.149, 9.836, 8.795], [4.353, 1.003, 10.34], [9.59, 3.572, 8.564], [6.321, 9.27, 5.304], [5.238, 0.859, 11.72], [9.541, 9.507, 8.146], [6.849, 0.893, 15.33], [3.066, 2.214, 6.004], [10.259, 2.706, 11.072], [0.346, 6.641, 5.846], [5.05, 4.656, 18.615], [8.208, 10.031, 18.618], [5.088, 8.482, 17.018], [3.141, 0.837, 21.264], [6.64, 8.686, 18.948], [8.39, 9.928, 20.785], [4.914, 9.759, 18.623], [6.639, 7.523, 22.798], [1.617, 9.974, 18.651], [8.378, 8.729, 17.148], [9.999, 3.443, 18.774], [6.402, 1.947, 17.117], [10.14, 6.084, 21.275], [3.136, 4.71, 22.749], [8.394, 3.42, 22.372], [3.29, 3.332, 14.892], [4.892, 8.671, 22.369], [10.189, 7.037, 14.689], [1.392, 7.2, 20.983], [4.889, 1.955, 20.978], [4.891, 7.202, 20.98], [3.138, 9.961, 22.732], [1.078, 4.659, 14.381], [6.921, 7.405, 17.216], [4.461, 3.051, 17.59], [8.676, 4.821, 14.153], [8.382, 1.224, 17.44], [10.135, 5.927, 19.211], [10.139, 7.522, 22.798], [3.141, 6.084, 21.275], [1.383, 0.866, 17.148], [10.261, 2.029, 17.432], [1.692, 3.259, 17.428], [10.192, 0.283, 19.059], [6.64, 6.087, 21.272], [3.059, 2.0, 16.527], [10.144, 2.27, 22.792], [4.778, 0.657, 16.98], [8.391, 8.674, 22.37], [4.775, 5.878, 17.02], [8.396, 4.679, 20.792], [1.395, 1.954, 20.973], [1.386, 9.926, 20.785], [6.49, 0.704, 19.041], [6.643, 9.966, 22.741], [3.176, 0.599, 19.14], [4.896, 9.927, 20.786], [10.145, 4.712, 22.749], [10.041, 5.208, 15.504], [3.141, 2.267, 22.798], [6.68, 5.991, 19.033], [1.47, 6.025, 17.04], [4.886, 4.676, 20.793], [4.89, 3.42, 22.373], [6.841, 3.495, 18.487], [6.641, 4.713, 22.743], [1.274, 4.824, 18.626], [3.128, 7.24, 17.217], [8.427, 4.772, 18.685], [3.162, 5.62, 19.087], [8.389, 7.203, 20.981], [10.142, 0.835, 21.265], [6.64, 2.273, 22.794], [1.391, 8.67, 22.37], [6.64, 0.837, 21.266], [3.143, 7.52, 22.801], [10.14, 9.964, 22.74], [8.392, 1.954, 20.978], [6.614, 7.134, 15.164], [9.711, 3.1, 15.874], [1.393, 3.419, 22.371], [1.391, 4.675, 20.79], [8.485, 5.763, 16.955], [8.114, 6.853, 13.177], [5.194, 9.929, 14.792], [3.175, 8.508, 18.817], [7.931, 2.605, 14.159], [1.554, 8.837, 16.945], [0.881, 9.373, 14.398], [5.335, 5.152, 14.761], [6.511, 3.452, 15.701], [4.682, 1.104, 13.18]]}, "structure_after_r2SCAN": {"cell_angstrom": [10.5, 10.5, 28.0], "elements": "O O Si O O O O O O Si Si O Si Si Si O O O Si O O O Si O O O Si Si O O Si O O O Si O Si O O Si O O O O O Si O Si O Si Si O O Si Si Si O O O O O Si O O O O Si Si O O O O Hf Hf O Hf O O Hf O Hf O O Hf Hf O Hf O Hf O O O O O O Hf O O O O O Hf O Hf O O Hf Hf O O Hf O O O O O O O O O Hf O O O O Hf O O Hf Hf Hf O O Hf O Hf Hf O O O O O Hf O O Nd Nd O Nd O O Nd O O", "tags": "1000010001111101010001000001111010010001110111011001110010010001001010101112121211112221212222111111221111212121222121221211221211112222222211221111111111", "positions_angstrom": [[5.435, 4.316, 10.185], [2.27, 1.735, 8.389], [4.449, 5.534, 6.191], [8.019, 7.15, 5.199], [8.524, 3.012, 6.423], [10.34, 5.343, 10.424], [5.318, 6.712, 5.451], [0.569, 9.319, 8.639], [6.514, 10.289, 7.689], [3.041, 0.838, 9.526], [2.773, 7.269, 11.916], [5.776, 8.484, 9.647], [2.318, 10.297, 15.022], [0.506, 9.15, 13.134], [6.81, 8.898, 8.507], [3.192, 1.145, 15.126], [5.598, 1.404, 5.826], [8.323, 9.047, 9.137], [6.651, 0.181, 6.091], [6.735, 7.722, 7.397], [9.37, 0.597, 7.842], [3.367, 9.038, 14.848], [8.494, 4.187, 7.536], [1.124, 5.967, 8.314], [9.398, 8.479, 6.89], [2.342, 7.92, 7.168], [1.857, 1.486, 6.801], [9.584, 3.91, 10.193], [6.069, 9.98, 11.729], [3.354, 6.049, 12.908], [6.544, 3.743, 11.241], [7.057, 4.287, 8.236], [2.179, 1.403, 10.814], [2.818, 5.676, 6.097], [5.484, 4.293, 8.581], [2.109, 3.568, 12.483], [4.62, 2.615, 6.324], [8.17, 0.663, 5.654], [8.886, 5.684, 7.12], [5.507, 8.497, 11.236], [1.601, 8.139, 12.521], [2.019, 3.997, 9.942], [1.88, 10.378, 6.569], [3.936, 8.317, 11.534], [8.129, 4.058, 10.884], [1.35, 5.478, 9.816], [4.791, 5.529, 7.787], [2.414, 4.768, 13.554], [6.285, 7.38, 12.071], [1.972, 9.331, 7.803], [1.638, 6.504, 6.848], [6.312, 4.388, 12.678], [9.849, 9.564, 12.135], [1.607, 2.895, 11.098], [9.27, 1.555, 6.519], [6.573, 7.714, 5.777], [2.254, 6.553, 10.573], [0.367, 1.914, 6.242], [4.869, 4.063, 5.592], [6.562, 2.11, 11.227], [4.868, 2.918, 7.925], [9.285, 6.987, 6.237], [3.149, 9.836, 8.795], [4.561, 0.972, 10.052], [9.59, 3.572, 8.564], [6.321, 9.27, 5.304], [5.377, 1.003, 11.459], [9.541, 9.507, 8.146], [6.99, 2.034, 14.927], [3.066, 2.214, 6.004], [10.457, 2.822, 11.04], [0.346, 6.641, 5.846], [5.209, 5.776, 18.12], [8.369, 11.236, 18.192], [5.18, 9.438, 16.742], [3.28, 2.059, 20.802], [6.833, 9.861, 18.524], [8.53, 11.15, 20.324], [5.056, 10.836, 18.241], [6.778, 8.745, 22.337], [1.71, 11.048, 18.169], [8.571, 9.933, 16.727], [10.124, 4.631, 18.418], [6.559, 3.083, 16.724], [10.279, 7.306, 20.814], [3.276, 5.932, 22.287], [8.533, 4.642, 21.91], [3.32, 4.162, 14.749], [5.031, 9.893, 21.908], [10.261, 8.25, 14.297], [1.531, 8.422, 20.521], [5.028, 3.177, 20.517], [5.03, 8.424, 20.519], [3.277, 11.182, 22.27], [1.055, 5.497, 13.943], [7.155, 8.57, 16.835], [4.65, 4.065, 17.309], [8.606, 6.128, 13.783], [8.537, 2.407, 17.016], [10.282, 7.138, 18.746], [10.278, 8.744, 22.336], [3.28, 7.305, 20.814], [1.381, 1.885, 16.64], [10.418, 3.197, 17.091], [1.859, 4.23, 17.27], [10.334, 1.498, 18.648], [6.779, 7.309, 20.811], [3.214, 2.903, 16.378], [10.283, 3.492, 22.33], [5.046, 1.658, 16.642], [8.53, 9.896, 21.909], [4.866, 6.838, 16.443], [8.535, 5.901, 20.331], [1.534, 3.176, 20.512], [1.525, 11.148, 20.323], [6.656, 1.87, 18.648], [6.782, 11.188, 22.28], [3.242, 1.775, 18.559], [5.035, 11.149, 20.324], [10.284, 5.934, 22.288], [10.123, 6.383, 15.05], [3.28, 3.489, 22.337], [6.813, 7.175, 18.567], [1.591, 7.025, 16.531], [5.025, 5.898, 20.331], [5.029, 4.641, 21.912], [7.01, 4.667, 18.087], [6.78, 5.935, 22.282], [1.4, 5.955, 18.192], [3.304, 8.27, 16.814], [8.572, 5.941, 18.241], [3.31, 6.825, 18.593], [8.528, 8.425, 20.52], [10.282, 2.057, 20.804], [6.78, 3.495, 22.333], [1.53, 9.892, 21.908], [6.78, 2.059, 20.805], [3.282, 8.742, 22.34], [10.279, 11.186, 22.279], [8.531, 3.176, 20.517], [6.753, 8.542, 14.794], [9.806, 4.356, 15.598], [1.532, 4.641, 21.91], [1.53, 5.897, 20.329], [8.62, 6.975, 16.521], [8.203, 8.277, 12.988], [5.427, 10.833, 14.648], [3.273, 9.65, 18.408], [8.195, 3.698, 13.939], [1.7, 9.834, 16.485], [1.227, 10.409, 13.849], [5.622, 6.163, 14.198], [6.726, 4.628, 15.404], [4.597, 1.286, 12.781]]}, "notes_on_the_results": {"known_limit": "Where our DFT code holds a lanthanide's 4f shell in the core, it uses pslibrary's PAW files with an added f projector. That projector was set by agreement with VASP, so a repeat in VASP isn't wholly independent. "}, "run_times": ["melt and quench of 2 cells with the learned potential PET-MAD, 64 runs (154 atoms): 2,499 to 5,071 s each on 4 vCPUs (AMD EPYC, Intel Xeon).", "r²SCAN relaxation in our DFT code, 127 runs (154 atoms): 107 to 627 s each on 16 vCPUs (AMD EPYC, Intel Xeon).", "HSE06 single point in our DFT code, 4 runs (154 atoms): 523 to 857 s each on 16 vCPUs (AMD EPYC, Intel Xeon)."]}